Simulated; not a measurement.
{"formula": "TiMo3N4", "space_group": "Pm-3m", "property": "surface energy and work function", "of": {"face": "(2 1 0)", "terminations": ["TiMoN2, with Mo2N2 at 0.96 Å beneath it as cut", "Mo2N2, with TiMoN2 at 0.96 Å beneath it as cut"]}, "method": {"name": "r²SCAN on a slab", "program": "dft"}, "notes": ["Those differ slightly, which adds to the error of any difference between the runs, and can by itself fail a check.", "The cut breaks 24.0 Mo–Mo (3.05 to 3.06 Å), 24.0 Ti–Mo (3.05 to 3.06 Å), 21.6 Mo–N (2.16 Å) and 7.2 Ti–N (2.16 Å) bonds per nm², for the two new faces together.", "The slab's two sides differ, so its energy and stress are their means, and any pair of numbers is in the order of the terminations.", "The slab is bare and stoichiometric. A learned potential (PET-OMat) chose its cut and starting positions, from which r²SCAN relaxed it, with its middle held."], "caution": "Some of these results are doubtful; see the notes after them.", "values": {"mean_surface_energy_J_per_m2": null, "work_function_eV": null}, "structure": {"cell": {"a": 4.32}, "sites": [["Ti", "1a", 0, 0, 0], ["Mo", "3c", 0, 0.5, 0.5], ["N", "1b", 0.5, 0.5, 0.5], ["N", "3d", 0.5, 0, 0]], "relaxed_in": "r²SCAN", "starting_structure": "an ordered model of a disordered alloy, made by putting other elements into a structure from the Materials Project or the Crystallography Open Database and relaxing it with the learned potential PET-OMat", "slab": {"atoms": 48, "thickness_A": 11.6, "surface_cell": {"a": 4.32, "b": 9.65, "gamma": 90.0}}}, "ground_state": {"method": "r²SCAN", "program": "dft", "energy_above_hull_meV_per_atom": 311, "magnetic_order": "ferrimagnetic"}, "notes_on_the_results": {"notes": ["The slab, or the cell that it's set against, may not have kept the crystal's state of spins and orbitals. So its figures are unreliable, and none is given as a value.", "The remaining notes are on the crystal's structure and ground state.", "Only some starts reach its moments, and DFT often gives such a metal moments that the real one lacks, so this one's may not be real."], "on_the_method": {"known_error": "None applies, since it gives no value."}}, "run_times": {"this_property": ["The learned potential PET-OMat, first guess at the structure, which DFT may not use (8 atoms): 9 s on 4 vCPUs (Intel Xeon).", "The learned potential PET-OMat, screening and relaxations of candidate slabs, 3 runs (at most 96 atoms): from 57 s (1 face) to 2.2 min (7 faces) on 16 vCPUs, summing to 4.5 min.", "r²SCAN relaxation in a fixed cell, 4 runs (spin-polarised, cell with vacuum): from 58 s (24 atoms, 81 k-points, 6 steps) to 4.5 min (48 atoms, 36 k-points, 10 steps) on 16 vCPUs (AMD EPYC), summing to 12 min.", "r²SCAN single point, 7 runs (spin-polarised): from 15 s (8 atoms, 2,704 k-points) to 4.3 min (48 atoms, 78 k-points, cell with vacuum) on 16 vCPUs (AMD EPYC), summing to 14 min.", "r²SCAN relaxation in a fixed cell, with its SCF unconverged (48 atoms, 36 k-points, spin-polarised, cell with vacuum, 2 steps): 44 min on 16 vCPUs (AMD EPYC).", "r²SCAN relaxation in a fixed cell (48 atoms, 36 k-points, spin-polarised, cell with vacuum, 10 steps): 89 min on 32 vCPUs (Intel Xeon).", "Together these used 67 vCPU-hours.", "These runs were for 4 cuts of its faces together."]}}